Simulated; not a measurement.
{"formula": "BaCaTe4", "space_group": "P4/nbm", "property": "point defect", "of": {"defect": "F on Te's site"}, "method": {"name": "HSE06 supercell at one k-point, with the atoms held where r²SCAN+rVV10 left them after a search in PBEsol, and corrected for its size", "program": "VASP 6.6.1, with our DFT code for the band gap and the permittivities, and pydefect 0.10.1 for the correction", "known_error": "Twenty donors' levels were 0.13 eV from measured ones on average, but the eight deeper than 0.1 eV were 0.3 off and the worst 1.2."}, "notes": ["Charges from +1 to −1 were calculated, in a supercell of 48 atoms whose images lie 13.0 Å apart. There, at one mean-value k-point, away from Γ, VASP relaxed ten defect structures with PBEsol, and then, with r²SCAN+rVV10, the best at each charge that the defect held. A relaxation stops, often at its first step in the second functional, once it is predicted to gain under 4 meV more in the first or 8 meV in the second, and that gain is counted. One that runs out of steps may have up to 50 meV left. The size correction (after Kumagai and Oba) uses a static permittivity of 10.6 to 14.0 by axis.", "Only the nearest neighbours are listed, so longer bonds may be left out."], "caution": "Some of these results are doubtful; see the notes after them.", "values": {"host_band_gap_eV": 0.85, "stable_charges": null, "transition_levels": [{"charges": "0/-1", "above_valence_band_eV": null, "below_conduction_band_eV": null}]}, "structure": {"origin_choice": 2, "cell": {"a": 7.005, "c": 8.461}, "sites": [["Ba", "2a", 0.25, 0.25, 0], ["Ca", "2b", 0.25, 0.25, 0.5], ["Te", "8m", 0.1091, 0.8909, 0.2734]], "relaxed_in": "r²SCAN+rVV10", "starting_structure": "a calculated one from the Alexandria database"}, "ground_state": {"method": "r²SCAN+rVV10", "program": "our DFT code", "energy_above_hull_meV_per_atom": 34, "magnetic_order": "none"}, "notes_on_the_results": {"notes": ["VASP then ran HSE06 on two of the defect's structures and on the perfect cell, with the atoms held. Those are the states that were stable in r²SCAN or might become so, and the hybrid hasn't tested any other charge. The valence-band top is the perfect cell's highest level, moved by r²SCAN's step from its k-point to the true top, and the gap of 0.9 eV is HSE06's by our DFT code. These values leave out spin–orbit coupling, which narrows the ground state's gap by 0.05 eV.", "As the Fermi level rises through the gap, the defect's charge seems to go from 0 to −1. (0/−1) isn't settled, and came out shallow: no deeper state of its hole was found, and a hydrogen-like model with a calculated band mass of 0.36 free-electron masses binds it by roughly 0.03 eV. No positive state was found to be stable in the gap.", "Counting from the valence-band top, the study from r²SCAN+rVV10's energies, in the same gap, has (0/−1) shallow, about 0.03 eV from the valence-band top by a hydrogen-like model. Not all of that study's levels are settled.", "At a charge of −1, it has 2 Ca at 2.16 Å, where Te had 1 Te at 2.79 Å and 2 Ca at 3.31 Å (of which 1 Te is now 3.35 Å away), and lies 1.4 Å off the site.", "In HSE06 some of the charge is in a band at a charge of 0, so that state is left out.", "These further numbers aren't settled. A state at a charge of 0 isn't counted, since some of the charge is in a band. If it is counted, then by HSE06's own states, at 0 and −1, (0/−1) lies 0.38 eV inside the valence band. The energy of so spread a hole depends on the cell. At its one k-point, the perfect crystal's highest filled level lies 0.50 eV below the valence-band top, and the hole gains up to 0.08 eV by exchange with itself.", "The study in r²SCAN has this doubt. By a count of its electrons it could be a donor, but no run at a positive charge gave a state that is counted. r²SCAN's valence band lies above HSE06's, and may cover a donor level. So any level near that band may be wrong, and a positive charge may be stable.", "The remaining notes are on the crystal's structure and ground state.", "In r²SCAN+rVV10, a gap as narrow as this crystal's is often half the real one, or less."]}, "run_times": {"this_property": ["Our DFT code, r²SCAN single point, 2 runs (12 atoms): 8 s (36 k-points) and 15 s (96 k-points) on 4 vCPUs.", "Our DFT code, r²SCAN single point with band energies, 3 runs (12 atoms): from 11 s (54 k-points, bands at 4 k-points) to 2.0 min (64 k-points, bands at 39 k-points) on 4 vCPUs, summing to 2.4 min.", "Our DFT code, HSE06 single point with band energies (12 atoms, 32 k-points, bands at 1 k-point): 91 s on 16 vCPUs (Intel Xeon 6975P-C).", "Our DFT code, r²SCAN DFPT Γ-point phonons, permittivity and Born charges with their ground state (12 atoms, 64 k-points, further k-points of its own for the field's response): 81 s on 16 vCPUs (AMD EPYC).", "pydefect, finite-size charge corrections, 10 runs: 2 to 3 s each on 4 vCPUs (AMD EPYC), summing to 27 s.", "Its runs, timed or not, include those on the perfect crystal, and the semilocal search for the defect's structures."]}}